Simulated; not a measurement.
{"formula": "AgCd2InS4", "space_group": "Cm", "property": "Pockels effect", "method": {"name": "r²SCAN perturbation theory for χ⁽²⁾, the Raman tensors and the Born charges, and r²SCAN+rVV10 finite displacements for the vibrations at Γ, in a clamped cell at 0 K and at low optical frequency", "program": "The DFT code, with our own scripts for combining those by Veithen, Gonze and Ghosez's formula", "known_error": "The error of these figures isn't known, since our tests against measurement counted no such run."}, "notes": ["The remaining notes are on the crystal's structure and ground state.", "r²SCAN+rVV10 puts Cu's and Ag's filled d levels too high, so such a compound's gap is typically 0.6 to 1.1 eV too narrow, and can close."], "caution": "Some of these results are doubtful; see the notes after them.", "values": {"largest_r_pm_per_V": null, "largest_n3r_pm_per_V": null, "largest_n3r_over_the_permittivity_along_the_field_pm_per_V": null}, "structure": {"cell": {"a": 15.053, "b": 4.11, "c": 7.151, "beta": 116.96}, "sites": [["Ag", "2a", 0, 0, 0], ["Cd", "2a", 0.2413, 0, 0.5728], ["Cd", "2a", 0.7507, 0, 0.0965], ["In", "2a", 0.4919, 0, 0.5238], ["S", "2a", 0.1868, 0, 0.1893], ["S", "2a", 0.4279, 0, 0.7795], ["S", "2a", 0.6784, 0, 0.6935], ["S", "2a", 0.9433, 0, 0.2934]], "relaxed_in": "r²SCAN+rVV10", "starting_structure": "a calculated one from the Materials Project"}, "ground_state": {"method": "r²SCAN+rVV10", "program": "dft", "energy_above_hull_meV_per_atom": 27, "magnetic_order": "none"}, "notes_on_the_results": {"notes": ["This run failed a check, so its figures are only in these notes, as calculated, and aren't given as values. In r²SCAN+rVV10 the least direct gap is only 0.57 eV, under our limit of 0.7 eV, below which a response of third order depends strongly on the gap, and may not be converged.", "The electrons' response keeps r²SCAN's own gap, which is about 0.6 eV on its k-mesh, though a mesh can miss the band edges. The cell is clamped, as above its acoustic resonances, so the part that a piezoelectric strain adds is left out.", "r in pm/V, with its electrons' and its ions' parts in brackets, and x along a, y along b and z normal to both: r₃₃ = +1.61 (+0.71, +0.90), r₅₃ = +1.48 (+0.83, +0.65), r₃₁ = +1.35 (+0.83, +0.52), r₄₂ = −0.90 (−1.19, +0.30), r₅₁ = −0.81 (+0.58, −1.39), r₂₁ = −0.70 (−1.31, +0.61), and the other independent entries are smaller.", "The largest coefficient for any polarisation of the light and direction of the field is 2.55 pm/V, for light polarised at θ = 29° from z and φ = 0° from x, and a field at θ = 9° from z and φ = 0° from x. The clamped permittivity along that field is 9.69.", "Of that coefficient, taken as positive, the electrons give +1.59 pm/V and the ions +0.96. The ions' largest parts come from the vibrations at 277 cm⁻¹ (+0.69 pm/V, with its kinetic energy 90% on S), 221 cm⁻¹ (−0.51 pm/V, with 76% on S and 17% on Cd) and 45 cm⁻¹ (+0.38 pm/V, with 34% on Ag, 30% on Cd, 22% on In and 14% on S).", "The electrons' refractive index n at low frequency is 2.462 for light polarised at θ = 47° from z and φ = 180° from x; 2.487 along b; 2.489 at θ = 43° from z and φ = 0° from x (x lies along a, and z is normal to a and b). A field E changes the refractive index n by −n³rE/2.", "The product n³r reaches 39.3 pm/V, for about the same light and field as r.", "The ratio of n³r to the clamped permittivity along the field reaches 4.11 pm/V, for light polarised at θ = 32° from z and φ = 0° from x, and a field at θ = 1° from z and φ = 180° from x. There n is 2.488, the clamped permittivity is 9.45, and r is 2.52 pm/V, of which the electrons give +1.40 pm/V and the ions +1.12. The ions' largest parts come from the vibrations at 277 cm⁻¹ (+0.55 pm/V, with its kinetic energy 90% on S) and 329 cm⁻¹ (+0.44 pm/V, with 88% on S and 12% on In)."]}, "run_times": {"this_property": ["r²SCAN DFPT Raman tensors and χ⁽²⁾ with their ground state (8 atoms, 48 k-points, 384-point k-mesh for the density and further k-points of its own for the field's response): 6.2 min on 16 vCPUs (AMD EPYC).", "r²SCAN+rVV10 finite-difference Γ-point phonons with their ground state (8 atoms, 192 k-points): 3.1 min on 16 vCPUs (AMD EPYC).", "r²SCAN DFPT permittivity and Born charges with their ground state (8 atoms, 192 k-points, further k-points of its own for the field's response): 6 s on one H100 GPU.", "Together these used 2.5 vCPU-hours and 6 s of an H100."]}}